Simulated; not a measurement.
{"formula": "PbNpBr6", "space_group": "C2/m", "property": "magnetic ordering temperature, exchange couplings and magnons", "method": {"name": "r²SCAN+rVV10 fit to collinear orders' energies, with a classical Monte Carlo", "program": "The DFT code and UppASD 6.0.2", "known_error": "Our tests had too few crystals with such spins to give its error."}, "notes": ["These values belong to the calculated collinear order, which may well not be the real one, and another order would have others.", "The couplings are from the energies of collinear orders, with the relaxed crystal held. 16 runs were made, in cells of up to 32 atoms. The k-meshes have 9 to 24 points.", "The Curie–Weiss temperature is much rougher than an ordering temperature, and can have the wrong sign where couplings compete.", "With the same couplings, quantum spins S would have mean-field and Curie–Weiss temperatures (S + 1)/S times as large as these classical ones.", "The remaining notes are on the crystal's structure and ground state.", "A partly filled 5f shell has several states in r²SCAN, and a calculation can end in one that is up to 0.1 eV per atom above the lowest, with another gap and another ranking of the magnetic orders.", "The ground state's moments on neptunium are the spins alone, without the orbital moments that spin–orbit coupling brings. The real moments on neptunium, and their order, may be quite different, or they may vanish.", "r²SCAN puts the filled 5f levels of neptunium too high and the empty ones too low, so the real gap may be much wider than r²SCAN's, as it was by 1.5 to 2 eV in our tests of three dioxides.", "With spin–orbit coupling a gap in r²SCAN+rVV10 is usually too narrow, so it needn't be nearer the real one than the gap without.", "r²SCAN+rVV10 can choose the wrong magnetic order, or give one to a crystal that really has none."], "caution": "Some of these results are doubtful; see the notes after them.", "values": {"curie_temperature_K": null}, "structure": {"cell": {"a": 7.202, "b": 11.57, "c": 7.105, "beta": 106.58}, "sites": [["Pb", "2a", 0, 0, 0], ["Np", "2d", 0, 0.5, 0.5], ["Br", "4i", 0.243, 0, 0.7209], ["Br", "8j", 0.2197, 0.3322, 0.7424]], "relaxed_in": "r²SCAN+rVV10", "starting_structure": "a calculated one from the Alexandria database"}, "ground_state": {"method": "r²SCAN+rVV10", "program": "dft", "energy_above_hull_meV_per_atom": 6, "magnetic_order": "ferromagnetic", "kind_of_order_is_decided_in_this_method": false}, "notes_on_the_results": {"notes": ["The fit is too poor for any of the figures below to be given as a value. Such a misfit comes from couplings of more than two spins, from orbitals that are filled differently in different orders, or from longer couplings than could be fitted.", "They are fitted to E = −Σ J e·e over pairs of unit vectors, so a positive J favours parallel spins. There are 5 couplings, out to 9.1 Å, which take in those of longer bonds. Of the couplings, 4 are too small to tell from none, and taken as none. The fit misses the energies by 56 meV per spin, where those energies span 190 meV per spin. The spins are Np 3.0 μB, by the orders' net moments. Spin–orbit coupling is left out, and the functional describes the f moments of Np badly, so what follows may be far from the truth.", "The chief couplings in meV, each with the first atom's number of such neighbours: Np–Np +46.1 (2 at 7.11 Å).", "All of one atom's couplings add up to: Np +92.2 meV.", "In the model this order is stable against every small turn, so no spiral, canting or other order lies lower.", "In a classical Monte Carlo (UppASD) it orders at 11 K, against 356 K in mean field. Its couplings of over a twentieth of the strongest join the spins only into chains. The Monte Carlo's figure then rests on what little holds the order together, and on the shape of the sample that was simulated, so it isn't given as a value. Whether and where the real crystal orders would also depend on quantum fluctuations and on the anisotropy, which is left out. The Curie–Weiss temperature is +356 K for these classical spins.", "Magnons, by UppASD's linear spin-wave theory without anisotropy: their band is 123 meV wide, and some spins twist almost freely, at least in one direction, so no stiffness is given for the long waves.", "The remaining notes are on the crystal's structure and ground state.", "The magnetic order is undecided, since the orders that were compared may have ended in different structures or states."]}, "run_times": {"this_property": ["r²SCAN+rVV10 single point, 16 runs (spin-polarised): from 76 s (16 atoms, 20 k-points) to 12 min (32 atoms, 9 k-points) on 16 vCPUs (Intel Xeon), summing to 57 min.", "UppASD, classical Heisenberg Monte Carlo temperature scan with the model's ground state and spin waves (1 spin and 1 coupling per cell, supercells of some thousands of spins): 16 s on 16 vCPUs (Intel Xeon).", "Together these used 15 vCPU-hours."]}}